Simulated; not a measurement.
{"formula": "Ba2PdPtBi4", "space_group": "Amm2", "property": "relaxed structure and formation energy", "method": {"name": "r²SCAN+rVV10", "program": "dft"}, "notes": ["A learned potential took the relaxation's first steps, and DFT finished it. No distortion of lower symmetry was looked for, except any that an order of spins or orbitals brings, so the crystal may be unstable against one.", "The hull is built from a list of measured and predicted phases of these elements, in the same method. Most of those were relaxed by a learned potential and then loosely by DFT, which in a few left the potential's cell as it was.", "In our tests the cohesive energies of 22 transition metals missed by 0.4 eV per atom on average, and a compound carries its elements' errors in proportion.", "Without spin–orbit coupling, which lowers free atoms of Tl, Pb, Bi and Po, the cohesive energy is too high.", "The states at the Fermi level are averaged over about 0.1 eV.", "A label such as Ba1 counts that element's sites, in the structure's order.", "The formation energy is relative to bcc Ba, fcc Pd (ferromagnetic in r²SCAN+rVV10, unlike the real metal; the moments lower that metal by about 10 meV per Pd atom), fcc Pt and rhombohedral Bi.", "Our list of phases has no other structure of this formula, so none was compared."], "structure": {"cell": {"a": 5.131, "b": 4.996, "c": 19.051}, "sites": [["Ba", "2a", 0, 0, 0], ["Ba", "2b", 0.5, 0, 0.2148], ["Pd", "2a", 0, 0, 0.7951], ["Pt", "2b", 0.5, 0, 0.4198], ["Bi", "2a", 0, 0, 0.3593], ["Bi", "2a", 0, 0, 0.6525], ["Bi", "2b", 0.5, 0, 0.5629], ["Bi", "2b", 0.5, 0, 0.8556]], "relaxed_in": "r²SCAN+rVV10", "before_relaxation": {"source": "a calculated one from the Open Quantum Materials Database", "space_group": "Amm2", "cell": {"a": 5.192, "b": 5.049, "c": 19.334}, "sites": [["Ba", "2a", 0, 0, 0], ["Ba", "2b", 0.5, 0, 0.2141], ["Pd", "2a", 0, 0, 0.7942], ["Pt", "2b", 0.5, 0, 0.4198], ["Bi", "2a", 0, 0, 0.3595], ["Bi", "2a", 0, 0, 0.6523], ["Bi", "2b", 0.5, 0, 0.5623], ["Bi", "2b", 0.5, 0, 0.855]]}}, "values": {"formation_energy_eV_per_atom": -0.758, "energy_above_hull_meV_per_atom": 2, "cohesive_energy_eV_per_atom": 3.91, "band_gap_eV": 0.0, "states_at_fermi_level_per_eV_per_atom": 0.34, "unenhanced_sommerfeld_coefficient_mJ_per_K2_per_mol_of_atoms": 0.8, "density_g_per_cm3": 9.6, "volume_Å3_per_atom": 30.52, "magnetic_order": "none", "formation_energy_with_spin_orbit_eV_per_atom": -0.724, "band_gap_with_spin_orbit_eV": 0.0, "states_at_fermi_level_with_spin_orbit_per_eV_per_atom": 0.34, "dimensions_of_bonding": 3, "is_polar": true, "nearest_neighbours_Å": {"Pd–Bi": 2.72, "Pt–Bi": 2.73, "Ba–Bi": 3.66}, "neighbours": {"Ba1": "10 Bi at 3.66 to 3.83 Å, 4 Pt at 3.89 Å and 1 Pd at 3.90 Å", "Ba2": "10 Bi at 3.66 to 3.82 Å, 4 Pd at 3.89 Å and 1 Pt at 3.91 Å", "Pd": "5 Bi (1 at 2.72, 2 at 2.78 and 2 at 2.81 Å) and 5 Ba (4 at 3.89 and 1 at 3.90 Å)", "Pt": "5 Bi (1 at 2.73, 2 at 2.78 and 2 at 2.81 Å) and 5 Ba (4 at 3.89 and 1 at 3.91 Å)", "Bi1 and Bi4": "2 Pd at 2.78 to 2.81 Å, 2 Pt at 2.78 to 2.81 Å, 4 Bi at 3.58 Å and 4 Ba at 3.66 to 3.76 Å", "Bi2": "1 Pd at 2.72 Å, 2 Bi at 3.08 Å and 6 Ba (4 at 3.77 and 2 at 3.83 Å)", "Bi3": "1 Pt at 2.73 Å, 2 Bi at 3.08 Å and 6 Ba (4 at 3.78 and 2 at 3.82 Å)"}, "lowest_mixture_of_other_formulas": [{"formula": "BaPdBi2", "space_group": "Cmcm", "share_of_atoms": 0.5, "formation_energy_eV_per_atom": -0.762, "structure_is_by_analogy": true}, {"formula": "BaPtBi2", "space_group": "Cmcm", "share_of_atoms": 0.5, "formation_energy_eV_per_atom": -0.758, "structure_is_by_analogy": true}], "energy_above_that_mixture_meV_per_atom": 2}, "notes_on_the_results": {"notes": ["The values with spin–orbit coupling rest on a further run, with no atom moved. All the others leave it out. In our tests on four compounds of Pb, formation energies lay 0.12 eV per atom below measured enthalpies on average without the coupling, and 0.03 below with it. The coupling's change in the states at the Fermi level is only rough, above all near a band's edge, since its tetrahedra aren't corrected for the bands' curvature.", "The relaxed crystal is itself among the listed phases, one from OQMD.", "No moments survive from a start with parallel spins."], "on_the_method": {"known_error": "On compounds with a large volume per atom in our tests, it missed measured formation enthalpies by 0.06 eV per atom and volumes by 1.7% on average. Its competing phases and elements may have used any of our builds. Put on one zero, their energies agreed within 0.13 meV per atom in nine of ten, but about one magnetic run in fifty ended in another state."}}, "run_times": {"relaxation_and_ground_state": ["The learned potential PET-MAD, first guess at the structure, which DFT may not use (8 atoms): 12 s on 4 vCPUs (AMD EPYC).", "r²SCAN+rVV10 single point, 2 runs (8 atoms): 19 s (189 k-points, light settings) and 26 s (48 k-points, spin-polarised) on 4 vCPUs (AMD EPYC).", "r²SCAN+rVV10 single point, 2 runs (8 atoms): 10 s (189 k-points, spin-polarised, light settings) and 11 s (384 k-points) on 16 vCPUs (AMD EPYC).", "r²SCAN+rVV10 relaxation, 2 runs (8 atoms, 5 steps): 17 s (160 k-points) and 27 s (384 k-points) on 16 vCPUs (AMD EPYC).", "r²SCAN+rVV10 single point with band energies (8 atoms, 216 k-points, bands at 186 k-points): 16 s on 16 vCPUs (AMD EPYC).", "r²SCAN+rVV10 single point with density of states (8 atoms, 72 k-points, 576-point k-mesh for the density of states): 18 s on 16 vCPUs (AMD EPYC).", "r²SCAN+rVV10+SOC single point with density of states (8 atoms, 72 k-points, 576-point k-mesh for the density of states): 36 s on 16 vCPUs (AMD EPYC).", "Together these used 40 vCPU-minutes."]}}